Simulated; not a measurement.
{"formula": "Sc5HfAl6", "space_group": "Immm", "property": "orbital make-up of the electronic states", "method": {"name": "r²SCAN, with Löwdin's projections of the states", "program": "our DFT code", "known_error": "In our tests on 61 crystals, our DFT code and VASP agreed within 0.05 eV on a centre and 1 point on a share nine times in ten, but another choice of orbitals often changes a share by 10 to 60% of itself, and typically moves a centre by 0.1 eV, or by 0.3 for an early metal's d and 0.7 for a metal's p."}, "notes": ["Our DFT code projects the states on free atoms' orbitals, made orthogonal by Löwdin's method, and our own script averages over energy, so counts and shares are approximate.", "A shell's centre is the mean energy of the middle 80% of its filled states, over all its element's atoms, and its marks are the means around their 10% and 90% points. Its count includes its share of the bonds, so a formally empty shell has one too.", "Energies are from the Fermi level, and states are counted down to −17 eV. A shell may have gaps between its marks, so its centre is a mean and needn't be a level. Weight in a distant band can pull a mark far out, and the centre too.", "Densities of states are of both spins, and are converged to about 5%, except beside narrow peaks and in dips. Those at the Fermi level are averaged over about 0.1 eV, so beside a steep edge they take in its tail.", "The rest of the states lies in shells that aren't named, such as most elements' outer s, or in no orbital, as between the atoms. Most metals' empty p shells aren't projected on, so their neighbours' counts and shares take in part of that weight.", "The d shell of Sc is wide enough to take in part of the neighbours' states, so its weight in the filled states and at the Fermi level can be too high.", "These states are calculated without spin–orbit coupling, which would split Hf 5d."], "values": {"filled_shells": {"Sc 3d": {"electrons_per_atom": 2.0, "centre_eV": -2.0, "lower_mark_eV": -5.0, "upper_mark_eV": -0.4}, "Hf 5d": {"electrons_per_atom": 3.3, "centre_eV": -2.31, "lower_mark_eV": -5.4, "upper_mark_eV": -0.5}, "Al 3p": {"electrons_per_atom": 2.3, "centre_eV": -2.94, "lower_mark_eV": -6.1, "upper_mark_eV": -1.2}}, "states_at_the_fermi_level_per_eV_per_atom": 0.45, "mean_states_per_eV_per_atom_in_ranges_from_the_fermi_level": {"−1.5 to 0 eV": 0.46, "−0.3 to 0 eV": 0.38, "0 to 0.3 eV": 0.58, "0 to 1.5 eV": 1.09}, "shares_at_the_fermi_level_percent": {"Sc 3d": 59, "Hf 5d": 16, "Al 3p": 11, "the rest": 14}, "states_at_the_fermi_level_per_eV_per_atom_of_its_element": {"Sc 3d": 0.63, "Hf 5d": 0.87, "Al 3p": 0.096}}, "structure": {"cell": {"a": 4.75, "b": 6.742, "c": 14.228}, "sites": [["Sc", "2a", 0, 0, 0], ["Sc", "4i", 0, 0, 0.3355], ["Sc", "4j", 0.5, 0, 0.1683], ["Hf", "2d", 0.5, 0, 0.5], ["Al", "4h", 0, 0.2502, 0.5], ["Al", "8l", 0, 0.249, 0.1662]], "relaxed_in": "r²SCAN", "starting_structure": "a calculated one from the Alexandria database"}, "ground_state": {"method": "r²SCAN", "program": "our DFT code", "energy_above_hull_meV_per_atom": 47, "magnetic_order": "none"}, "notes_on_the_results": {"notes": ["Within 1.5 eV of the Fermi level the density of states, per eV and atom and averaged over about 0.1 eV, is highest (1.46) at +1.00 eV. Within 1.5 eV of the Fermi level it is lowest (0.33) at −0.20 eV."]}, "run_times": {"this_property": ["Our DFT code, r²SCAN single point with density of states (12 atoms, 8×8×8 k-mesh, 15×15×15 k-mesh for the density of states): 49 s on 16 vCPUs (AMD EPYC)."]}}